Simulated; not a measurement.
{"formula": "La3AlO6", "space_group": "Cmc2_1", "property": "point defect", "of": {"defect": "Fe on Al's site"}, "method": {"name": "HSE06 supercell at one k-point, with the atoms held where r²SCAN left them after a search in PBEsol, and corrected for its size", "program": "VASP 6.6.1, with our DFT code for the band gap and the permittivities, and pydefect 0.10.1 for the correction", "known_error": "Twelve levels of V to Ni in five semiconductors, none an oxide or halide, lay 0.2 eV too near the valence band on average and up to 0.75."}, "notes": ["Charges from +3 to −3 were calculated, in a supercell of 80 atoms whose images lie 10.9 Å apart. There, at one mean-value k-point, away from Γ, VASP relaxed 38 defect structures with PBEsol, and then, with r²SCAN, the best at each charge that the defect held. A relaxation stops, often at its first step in the second functional, once it is predicted to gain under 4 meV more in the first or 8 meV in the second, and that gain is counted. One that runs out of steps may have up to 50 meV left. The size correction (after Kumagai and Oba) uses a static permittivity of 16.1 to 18.8 by axis.", "Where Fe has a partly filled d or f shell, its levels are less sure, since its structures and spins come from semilocal functionals, and a hybrid too can misplace such a shell. Much of the conduction-band bottom lies on La, whose 4f levels r²SCAN misplaces, so the defect's levels are less sure than usual.", "Only the nearest neighbours are listed, so longer bonds may be left out.", "The remaining notes are on the crystal's structure and ground state.", "The gap in r²SCAN is typically 20 to 30% too narrow, by our tests."], "caution": "Some of these results are doubtful; see the notes after them.", "structure": {"cell": {"a": 9.367, "b": 11.782, "c": 5.637}, "sites": [["La", "4a", 0, 0.1062, 0], ["La", "8b", 0.1929, 0.3924, 0.0357], ["Al", "4a", 0, 0.307, 0.5763], ["O", "4a", 0, 0.2875, 0.2642], ["O", "4a", 0, 0.4487, 0.6876], ["O", "8b", 0.147, 0.2418, 0.726], ["O", "8b", 0.159, 0.0107, 0.2715]], "relaxed_in": "r²SCAN", "starting_structure": "a calculated one from the Materials Project"}, "values": {"host_band_gap_eV": 5.8, "stable_charges": [2, 1, 0, -1, -2], "transition_levels": [{"charges": "+2/+1", "above_valence_band_eV": 0.56, "below_conduction_band_eV": 5.24}, {"charges": "+1/0", "above_valence_band_eV": 0.87, "below_conduction_band_eV": 4.93}, {"charges": "0/-1", "above_valence_band_eV": 3.75, "below_conduction_band_eV": 2.05}, {"charges": "-1/-2", "above_valence_band_eV": 5.08, "below_conduction_band_eV": 0.72}]}, "ground_state": {"method": "r²SCAN", "program": "our DFT code", "energy_above_hull_meV_per_atom": 23, "magnetic_order": "none"}, "notes_on_the_results": {"notes": ["VASP then ran HSE06 on seven of the defect's structures and on the perfect cell, with the atoms held. Those are the states that were stable in r²SCAN or might become so, with any other spin that lay lowest in PBEsol but that neither of the two could hold, and the hybrid hasn't tested any other charge. The valence-band top is the perfect cell's highest level, moved by r²SCAN's step from its k-point to the true top, and the gap of 5.8 eV is HSE06's by our DFT code.", "As the Fermi level rises through the gap, the defect's charge goes from +2 to +1, then 0, then −1, then −2. (+2/+1) lies 0.56 eV above the valence-band top and 5.24 eV below the conduction-band bottom. (+1/0) lies 0.87 eV above the valence-band top and 4.93 eV below the conduction-band bottom. (0/−1) lies 3.75 eV above the valence-band top and 2.05 eV below the conduction-band bottom. (−1/−2) lies 5.08 eV above the valence-band top and 0.72 eV below the conduction-band bottom.", "Counting from the valence-band top, the study from r²SCAN's energies, in the same gap, has (+3/+2) at 0.45 eV; (+2/+1) at 1.09 eV; (+1/0) at 1.41 eV; (0/−1) at 3.93 eV; (−1/−2) at 4.69 eV; (−2/−3) at 5.68 eV.", "At a charge of −1, with four unpaired electrons and 93% of the atoms' spin on one Fe, it has 4 O at 1.89 to 2.10 Å, where Al had 4 O at 1.78 Å. At a charge of −2, with three unpaired electrons and 93% of the atoms' spin on one Fe, it has 3 O at 1.88 to 2.13 Å, where Al had 4 O at 1.78 Å (of which 1 O is now 2.75 Å away), and lies 0.6 Å off the site. At a charge of 0, with five unpaired electrons and 85% of the atoms' spin on one Fe, it has 4 O at 1.89 Å, where Al had 4 O at 1.78 Å. At a charge of +1, with four unpaired electrons and 88% of the atoms' spin on one Fe, it has 4 O at 1.76 to 1.82 Å, where Al had 4 O at 1.78 Å. At a charge of +2, with three unpaired electrons and 90% of the atoms' spin on one Fe, it has 4 O at 1.71 to 1.76 Å, where Al had 4 O at 1.78 Å.", "At a charge of +3, HSE06 leaves a force of 0.9 eV/Å, net of any in the perfect cell, on an atom of a localised state that misses being stable by 0.21 eV, so that state might gain up to some tenths of an eV by relaxing.", "HSE06 often makes so wide a gap too narrow, by a few tenths of an eV or, in the widest, by over 2 eV, so levels may lie further from one edge or both than is given, and one just inside the true gap may be missed."]}, "run_times": {"this_property": ["Our DFT code, r²SCAN single point (20 atoms, 32 k-points): 15 s on 4 vCPUs (AMD EPYC).", "Our DFT code, HSE06 single point (20 atoms, 16 k-points): 80 s on 16 vCPUs (AMD EPYC).", "Our DFT code, r²SCAN single point with band energies (20 atoms, 54 k-points, bands at 4 k-points): 22 s on 4 vCPUs (AMD EPYC).", "Our DFT code, r²SCAN DFPT Γ-point phonons, permittivity and Born charges with their ground state (20 atoms, 32 k-points, further k-points of its own for the field's response): 48 s on 16 vCPUs (AMD EPYC).", "pydefect, finite-size charge corrections, 46 runs: 2 to 3 s each on 4 vCPUs (AMD EPYC), summing to 1.9 min.", "Its runs, timed or not, include those on the perfect crystal, and the semilocal search for the defect's structures."]}}